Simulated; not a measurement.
{"formula": "Hf3N4", "space_group": "I-43d", "property": "spin–orbit splittings at the band edges", "method": {"name": "r²SCAN with spin–orbit coupling", "program": "dft", "known_error": "In our tests on 11 semiconductors with no atom heavier than tellurium, r²SCAN's split-off energies were typically 5% under the measured ones (in Carrier and Wei, arXiv:cond-mat/0403409), while its gaps are usually too narrow, and its spin splittings have had only one test against measurement (Sakano et al., arXiv:1205.3005)."}, "notes": ["The bands, and so the gap, were made self-consistent with spin–orbit coupling, with no atom moved.", "Coordinates of k are in the reciprocal axes of the conventional cell.", "The remaining notes are on the crystal's structure and ground state.", "The measured crystal that matches it was made under high pressure, and may be only metastable at normal pressure.", "A real form can lie above another if it is made at high pressure or temperature. DFT can also misrank two forms, as r²SCAN puts rutile above anatase, and hcp Co above bcc.", "The gap in r²SCAN is typically 20 to 30% too narrow, by our tests.", "With spin–orbit coupling a gap in r²SCAN is usually too narrow, so it needn't be nearer the real one than the gap without."], "caution": "The crystal's structure or ground state is in some doubt; see the notes after the results.", "values": {"r²SCAN_gap_without_the_coupling_eV": 1.36, "r²SCAN_gap_with_the_coupling_eV": 1.25, "valence_top_at": "Γ", "conduction_bottom_at": "near k = (0.01, 0.01, 0.01)", "valence_split_off_energy_eV": 0.24, "valence_spin_splitting_meV": 0, "conduction_spin_splitting_meV": 6}, "measured": ["The measured band gap is 1.8 eV, at an unstated temperature, by x-ray absorption and emission, taken here to be of the form with space group I-43d (Yablonskikh et al., Physica Status Solidi, 2014).", "A measured gap includes the effects of vibrations and of spin–orbit coupling, which usually narrow it, and an optical one is lower again by the exciton's binding. Where the gap is indirect, a value that isn't said to be direct or indirect may be the lowest direct gap.", "Measured: band gap 1.8 eV (cubic (c-Hf3N4))."], "structure": {"cell": {"a": 6.707}, "sites": [["Hf", "12a", 0.375, 0, 0.25], ["N", "16c", 0.065, 0.065, 0.065]], "relaxed_in": "r²SCAN", "starting_structure": "a measured one from the Crystallography Open Database"}, "ground_state": {"method": "r²SCAN", "program": "dft", "energy_above_hull_meV_per_atom": 87, "magnetic_order": "none"}, "notes_on_the_results": {"notes": ["Without the coupling, the valence edge at Γ is a threefold level. With it, the edge there is fourfold, counting spins, and a twofold level lies 245 meV lower, which is the split-off energy.", "Without the coupling, the conduction edge isn't a threefold level that lies clear of the other bands, so it gets no split-off energy.", "Spins at the valence edge: the band's two branches lie within 1 meV of each other. At Γ the level is fourfold, or nearly, so no one Rashba coefficient describes it.", "Spins at the conduction edge: the band's two branches lie 6.1 meV apart. The edge lies 0.017 Å⁻¹ from Γ, where time reversal makes them meet, and 3.0 meV lower than the band there. At Γ the level is fourfold, or nearly, so no one Rashba coefficient describes it. In the directions that were tried, a step of 0.004 Å⁻¹ parts the two levels nearest the gap as an α of up to 0.12 eV Å would, which doesn't count.", "The remaining notes are on the crystal's structure and ground state.", "The crystal lies 87 meV per atom above another structure of this formula, one from OQMD in space group C2/m."]}, "run_times": {"this_property": ["r²SCAN+SOC single point with band energies (14 atoms, 4×4×4 k-mesh, with a search for the band edges): 53 s on 16 vCPUs (AMD EPYC)."]}}